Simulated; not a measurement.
{"formula": "Ba2LaNpO6", "space_group": "P2_1/c", "property": "refractive index and optical absorption", "method": {"name": "r²SCAN by independent particles, moved to HSE06's gap, without excitons, local fields, phonons or spin–orbit coupling", "program": "dft", "known_error": "We have no test on magnets, and in our tests on 54 other crystals with direct gaps over 1.2 eV, it missed the refractive index measured below the gap by 3% on average."}, "notes": ["Spin–orbit coupling, which is left out, splits a partly filled f shell, and may change the gap and this spectrum markedly.", "The onsets share the error of HSE06's gap. We have no test on such magnets, and in our tests on four magnetic dioxides of actinides HSE06 missed the measured gap by 0.3 eV on average.", "The remaining notes are on the crystal's structure and ground state.", "A partly filled 5f shell has several states in r²SCAN, and a calculation can end in one that is up to 0.1 eV per atom above the lowest, with another gap and another ranking of the magnetic orders.", "The ground state's moments on neptunium are the spins alone, without the orbital moments that spin–orbit coupling brings. The real moments on neptunium, and their order, may be quite different, or they may vanish.", "r²SCAN puts the filled 5f levels of neptunium too high and the empty ones too low, so the real gap may be much wider than r²SCAN's, as it was by 1.5 to 2 eV in our tests of three dioxides.", "With spin–orbit coupling a gap in r²SCAN is usually too narrow, so it needn't be nearer the real one than the gap without.", "r²SCAN can choose the wrong magnetic order, or give one to a crystal that really has none."], "caution": "Some of these results are doubtful; see the notes after them.", "structure": {"cell": {"a": 6.279, "b": 6.281, "c": 10.821, "beta": 124.98}, "sites": [["Ba", "4e", 0.2558, 0.0289, 0.7501], ["La", "2a", 0, 0, 0], ["Np", "2d", 0.5, 0, 0.5], ["O", "4e", 0.1791, 0.0246, 0.2643], ["O", "4e", 0.27, 0.6983, 0.0411], ["O", "4e", 0.3476, 0.2276, 0.0466]], "relaxed_in": "r²SCAN", "starting_structure": "a calculated one from the Alexandria database"}, "values": {"refractive_index_at_long_wavelengths": 1.97, "electronic_permittivity": 3.86, "refractive_index_at_589_nm": 2.0, "refractive_index_at_589_nm_by_polarisation": {"at 62° from a": 1.99, "along b": 2.0, "at 27° from c": 2.01}, "birefringence_at_long_wavelengths": 0.019, "birefringence_at_589_nm": 0.02, "abbe_number": 38, "onset_of_direct_absorption_at_1_per_μm_eV": 4.17, "onset_above_band_gap_eV": 1.02, "onset_of_direct_absorption_at_10_per_μm_eV": 5.63, "direct_absorption_at_589_nm_per_μm": 0, "efficiency_of_an_ideal_solar_cell_0.5_μm_thick_by_direct_absorption_percent": 0.4}, "ground_state": {"method": "r²SCAN", "program": "dft", "energy_above_hull_meV_per_atom": 0, "magnetic_order": "antiferromagnetic"}, "notes_on_the_results": {"notes": ["Every transition is moved up by 2.05 eV, which makes the least direct gap 3.15 eV, as in HSE06. That is also its band gap.", "The transition across r²SCAN's least direct gap is forbidden or nearly so: its Kane energy 2|p|²/m is under 0.01 eV. No transition at that point up to 3.0 eV higher has a mean Kane energy of 1 eV.", "Direct absorption that is under 1 per μm, but can still matter in a thick piece, begins at the least direct gap of 3.15 eV.", "Some polarisation reaches 1 per μm at 3.57 eV, and each has done so by 4.68 eV. But they don't all reach it at once until 5.37 eV.", "Up to 10 eV, the mean ε₂, smoothed by 0.1 eV, has peaks of 2.8 at 6.0 eV and 6.0 at 9.1 eV.", "Sunlight (AM1.5G) offers 1.2 mA/cm² above the band gap of 3.15 eV, of which a film 500 nm thick on a mirror, with no reflection at its front, absorbs 0.2. With only the radiative loss of a perfect absorber with that gap, a film's efficiency would be 0.4%. That is as uncertain as the absorption near the edge.", "The shift exceeds the gap that it corrects, so the strength of the absorption near the edge is uncertain. Where that absorption is strong, the index is uncertain too, even at long wavelengths. In a magnet one shift for all transitions is crude, and those within an ion's own shell, which colour many such crystals, are missing. With Np, spin–orbit coupling could lower the edge by anything from almost nothing to about 1.2 eV, and no value from this spectrum is corrected for that. If p, d or f levels of Np form a band edge, spin–orbit coupling mixes them, which can brighten a weak or forbidden transition, though not one that parity forbids, and can shrink the spread between polarisations. r²SCAN misplaces the f levels of La and Np, so the transitions from or to them are unreliable.", "The remaining notes are on the crystal's structure and ground state.", "The ground state's band edges weren't searched for again with spin–orbit coupling, so its gap with that may be too wide."]}, "run_times": {"this_property": ["HSE06 single point with band energies, 2 runs (40 atoms, 12 k-points, bands at 7 k-points, spin-polarised): 36 to 42 min each on 32 vCPUs (Intel Xeon).", "PBEsol+U single point, 2 runs (40 atoms, 9 k-points, spin-polarised): 48 to 87 s each on 4 vCPUs (Intel Xeon).", "PBEsol+U search for the lowest filling of the orbitals (40 atoms, 9 k-points, spin-polarised, light settings): 2.2 min on 16 vCPUs (AMD EPYC).", "r²SCAN single point with independent-particle optics, 2 runs (40 atoms, 54 k-points, spin-polarised): 81 s (1 k-point for the optics, 190 empty bands) and 69 min (275 empty bands, k·p interpolation between the k-points) on 16 vCPUs (AMD EPYC).", "Together these used 61 vCPU-hours."]}}